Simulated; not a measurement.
{"formula": "KBi4S6", "space_group": "Cmcm", "property": "plasma frequency and Fermi velocity", "method": {"name": "r²SCAN+rVV10", "program": "The DFT code and BoltzTraP2 26.3.1", "known_error": "In our tests on 28 metals, its plasma frequencies missed the measured ones by 13% in the median and were mostly too high, most of all in the magnets Fe and FeSn, at 1.7 and 2.6 times the measured."}, "notes": ["BoltzTraP2 interpolated the bands from 486 irreducible k-points. The sums over the Fermi surface are at 300 K, without spin–orbit coupling. The plasma frequency is Drude's, unscreened. All electrons are taken to have one mean free path λ, which isn't calculated. Correlations that make electrons heavier are left out."], "structure": {"cell": {"a": 4.285, "b": 13.142, "c": 20.557}, "sites": [["K", "4c", 0, 0.1512, 0.25], ["Bi", "8f", 0, 0.0986, 0.6352], ["Bi", "8f", 0, 0.3661, 0.5449], ["S", "4a", 0, 0, 0], ["S", "4c", 0, 0.8206, 0.25], ["S", "8f", 0, 0.2567, 0.0857], ["S", "8f", 0, 0.471, 0.658]], "relaxed_in": "r²SCAN+rVV10", "starting_structure": "a calculated one from the Alexandria database"}, "values": {"plasma_frequency_eV": 2.68, "rms_fermi_velocity_1e5_m_per_s": 6.65, "resistivity_times_mean_free_path_1e-16_ohm_m2": 50.2, "lowest_plasma_frequency_eV": 0.49, "highest_plasma_frequency_eV": 4.34, "resistivity_times_mean_free_path_along_best_axis_1e-16_ohm_m2": 19.9, "resistivity_times_mean_free_path_along_worst_axis_1e-16_ohm_m2": null}, "ground_state": {"method": "r²SCAN+rVV10", "program": "dft", "energy_above_hull_meV_per_atom": 49, "magnetic_order": "none"}, "notes_on_the_results": {"notes": ["The plasma frequency is 4.34 eV along a, 1.56 along b and 0.49 along c, with a root mean square of 2.68. On their own k-mesh, these sums have 0.16 states per eV and atom at the Fermi level.", "The resistivity times λ is 19.9 × 10⁻¹⁶ Ω m² along a, 117 along b and 1000 along c, with a harmonic mean of 50.2. A product of over 999 isn't given as a value, since it is only rough, and the k-mesh's noise can make it far too low."]}, "run_times": {"this_property": ["r²SCAN+rVV10 single point with band energies, 7 runs (22 atoms, 80 k-points): from 27 s (bands at 48 k-points) to 3.3 min (bands at 320 k-points) on 16 vCPUs (Intel Xeon), summing to 8.3 min.", "BoltzTraP2, band interpolation and Boltzmann transport, 4 runs (22 atoms, 6 bands): from 2 s (48 irreducible k-points) to 3 s (486 irreducible k-points) on 4 vCPUs, summing to 11 s.", "Together these used 2.2 vCPU-hours."]}}